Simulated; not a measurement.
{"formula": "C13H15N2O5PS", "space_group": "P-1", "property": "orbital make-up of the electronic states", "method": {"name": "r²SCAN+rVV10, with Löwdin's projections of the states", "program": "our DFT code", "known_error": "In our tests on 61 crystals, our DFT code and VASP agreed within 0.05 eV on a centre and 1 point on a share nine times in ten, but another choice of orbitals often changes a share by 10 to 60% of itself, and typically moves a centre by 0.1 eV, or by 0.3 for an early metal's d and 0.7 for a metal's p."}, "notes": ["Our DFT code projects the states on free atoms' orbitals, made orthogonal by Löwdin's method, and our own script averages over energy, so counts and shares are approximate.", "A shell's centre is the mean energy of the middle 80% of its filled states, over all its element's atoms, and its marks are the means around their 10% and 90% points. Its count includes its share of the bonds, so a formally empty shell has one too.", "What a shell has below the lowest energy that is counted, as in the 2s bands of N, O and F, is left out, so its count can be short.", "Energies are from the valence-band top, and states are counted down to −12 eV. A shell may have gaps between its marks, so its centre is a mean and needn't be a level. Weight in a distant band can pull a mark far out, and the centre too.", "The shares of the highest filled and the lowest empty state are means over any states that are degenerate with them. Those within 0.3 eV can differ, since a flatter band nearby can outweigh that state.", "The rest of the states lies in shells that aren't named, such as most elements' outer s, or in no orbital, as between the atoms.", "The remaining notes are on the crystal's structure and ground state.", "In a crystal of molecules, the gap in r²SCAN+rVV10 was typically 35 to 45% narrower than by G₀W₀ in our tests."], "caution": "The crystal's structure or ground state is in some doubt; see the notes after the results.", "values": {"filled_shells": {"C 2p": {"electrons_per_atom": 2.7, "centre_eV": -5.02, "lower_mark_eV": -9.2, "upper_mark_eV": -1.1}, "H 1s": {"electrons_per_atom": 0.6, "centre_eV": -5.29, "lower_mark_eV": -9.1, "upper_mark_eV": -2.4}, "P 3p": {"electrons_per_atom": 1.4, "centre_eV": -5.54, "lower_mark_eV": -9.8, "upper_mark_eV": -0.9}, "O 2p": {"electrons_per_atom": 4.4, "centre_eV": -3.93, "lower_mark_eV": -7.6, "upper_mark_eV": -0.6}, "N 2p": {"electrons_per_atom": 3.5, "centre_eV": -4.84, "lower_mark_eV": -9.7, "upper_mark_eV": -0.4}, "S 3p": {"electrons_per_atom": 4.6, "centre_eV": -1.05, "lower_mark_eV": -4.3, "upper_mark_eV": -0.2}}, "shares_within_0.3_eV_of_the_valence_band_top_percent": {"C 2p": 26, "S 3p": 25, "N 2p": 22, "O 2p": 20, "H 1s": 3, "the rest": 3}, "shares_within_0.3_eV_of_the_conduction_band_bottom_percent": {"C 2p": 74, "O 2p": 20, "N 2p": 1, "the rest": 4}, "shares_of_the_highest_filled_state_percent": {"S 3p": 35, "N 2p": 30, "O 2p": 15, "C 2p": 12, "H 1s": 5, "the rest": 3}, "shares_of_the_lowest_empty_state_percent": {"C 2p": 75, "O 2p": 21, "the rest": 4}}, "structure": {"cell": {"a": 7.103, "b": 7.475, "c": 15.515, "alpha": 92.91, "beta": 101.5, "gamma": 114.84}, "sites": [["C", "2i", 0.0939, 0.1018, 0.2416], ["C", "2i", 0.1243, 0.6753, 0.8708], ["C", "2i", 0.1036, 0.8219, 0.31], ["C", "2i", 0.1304, 0.0132, 0.3233], ["C", "2i", 0.1964, 0.1191, 0.4133], ["C", "2i", 0.204, 0.8096, 0.4611], ["C", "2i", 0.2728, 0.2834, 0.0156], ["C", "2i", 0.2351, 0.0051, 0.4828], ["C", "2i", 0.2431, 0.6978, 0.5251], ["C", "2i", 0.3071, 0.0898, 0.5727], ["C", "2i", 0.3129, 0.7849, 0.6134], ["C", "2i", 0.3446, 0.9805, 0.6373], ["C", "2i", 0.43, 0.8937, 0.1174], ["H", "2i", 0.0555, 0.7381, 0.2441], ["H", "2i", 0.1202, 0.5673, 0.9158], ["H", "2i", 0.1493, 0.3549, 0.3218], ["H", "2i", 0.1742, 0.8209, 0.9095], ["H", "2i", 0.1778, 0.155, 0.0441], ["H", "2i", 0.2139, 0.2584, 0.9437], ["H", "2i", 0.2372, 0.6836, 0.8309], ["H", "2i", 0.2225, 0.5486, 0.5049], ["H", "2i", 0.3338, 0.2424, 0.5898], ["H", "2i", 0.3925, 0.8669, 0.0448], ["H", "2i", 0.3467, 0.701, 0.6643], ["H", "2i", 0.4413, 0.3144, 0.0339], ["H", "2i", 0.4004, 0.0482, 0.7065], ["H", "2i", 0.4111, 1.024, 0.14], ["H", "2i", 0.4072, 0.0869, 0.8555], ["P", "2i", 0.3034, 0.5274, 0.1522], ["O", "2i", 0.0565, 0.0153, 0.1662], ["O", "2i", 0.1349, 0.7186, 0.3739], ["O", "2i", 0.251, 0.4569, 0.0482], ["O", "2i", 0.2209, 0.292, 0.4315], ["O", "2i", 0.2803, 0.7293, 0.1492], ["N", "2i", 0.0881, 0.3929, 0.1883], ["N", "2i", 0.1038, 0.2862, 0.2574], ["S", "2i", 0.4325, 0.4556, 0.7774]], "relaxed_in": "r²SCAN+rVV10", "starting_structure": "a measured one from the Crystallography Open Database"}, "ground_state": {"method": "r²SCAN+rVV10", "program": "our DFT code", "energy_above_hull_meV_per_atom": 286, "magnetic_order": "none"}, "notes_on_the_results": {"notes": ["The remaining notes are on the crystal's structure and ground state.", "The crystal's relaxation moved far from the starting structure.", "Its volume ends 7% smaller than in the measured structure from which it began. The calculation leaves out thermal and zero-point expansion."]}, "run_times": {"this_property": ["Our DFT code, r²SCAN+rVV10 single point with density of states (74 atoms, 48 k-points, 324-point k-mesh for the density of states): 6.8 min on 16 vCPUs (Intel Xeon)."]}}